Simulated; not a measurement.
{"formula": "Ba2Cu5F14", "space_group": "C2/c", "property": "vacancy", "of": {"defect": "F vacancy", "site": ["F", "8f", 0.0314, 0.0742, 0.6412], "charge": 0}, "method": {"name": "r²SCAN supercell, relaxed in a fixed cell", "program": "dft", "known_error": "In 25 pure metals the vacancy's energy was 0.3 eV from the measured one on average and up to 1.1 eV off, and five vacancies other than O's in compounds with a gap were 0.2 to 1.1 eV too low; no alloy or metallic compound was checked, and of magnetic compounds only two oxides, whose O vacancies were 0.3 and 0.9 eV too high."}, "notes": ["It is in an antiferromagnetic supercell of 126 atoms that repeats every 10.4 Å.", "In the compound the chemical potential of F is at most its element's, and wherever it is lower, the vacancy costs less by as much.", "This functional tends to spread electrons that may really be localised, with a distortion and a deep level, and no starting structure was made to localise a single one.", "Only the neutral defect was calculated, though in a crystal with a gap a charged one may cost less.", "An element's sites are numbered in the order in which the structure lists them.", "The remaining notes are on the crystal's structure and ground state.", "r²SCAN can choose the wrong magnetic order, or give one to a crystal that really has none."], "caution": "Some of these results are doubtful; see the notes after them.", "structure": {"cell": {"a": 18.123, "b": 6.637, "c": 10.358, "beta": 117.19}, "sites": [["Ba", "8f", 0.1628, 0.1165, 0.1299], ["Cu", "4e", 0, 0.1471, 0.25], ["Cu", "8f", 0.0353, 0.3592, 0.6399], ["Cu", "8f", 0.1751, 0.3808, 0.4921], ["F", "8f", 0.0314, 0.0742, 0.6412], ["F", "8f", 0.0364, 0.3526, 0.1327], ["F", "8f", 0.0769, 0.3711, 0.8883], ["F", "8f", 0.1094, 0.1482, 0.3955], ["F", "8f", 0.1409, 0.3407, 0.6408], ["F", "8f", 0.2223, 0.3654, 0.3633], ["F", "8f", 0.2506, 0.4211, 0.1059]], "relaxed_in": "r²SCAN", "starting_structure": "a measured one from the Crystallography Open Database"}, "values": {"formation_energy_with_its_atom_put_in_its_element_eV": 3.56, "the_same_with_no_atom_moved_eV": 4.08, "element_as": "F₂ molecules", "change_of_net_moment_muB": 1.0}, "ground_state": {"method": "r²SCAN", "program": "dft", "energy_above_hull_meV_per_atom": 0, "magnetic_order": "antiferromagnetic"}, "notes_on_the_results": {"notes": ["Those differ slightly, which adds to the error of any difference between the runs, and can by itself fail a check.", "Of the sites that DFT relaxed, the cheapest is F1.", "Relaxing moves the nearest atoms: 2 Cu by 0.03 Å outwards on average. The only distance that shortens by 0.4 Å or more, to under 3.6 Å, is Cu–F, from 2.51 to 2.07 Å.", "The crystal's gap in r²SCAN is 1.19 eV, and the vacancy leaves 1.0 electrons in the conduction band or near it. In so small a cell, the vacancy's energy can lie 0.5 eV from a lone one's.", "A learned potential (PET-OMat) gave DFT its first guesses, and found no other low minimum by pushing the atoms around this vacancy. From the undistorted crystal, DFT reached the same energy. Also relaxed: F7, 0.08 eV higher (its largest move is F's 0.37 Å and its highest filled level lies about 1.2 eV above the valence band); F3, 0.11 eV higher (its largest move is F's 0.62 Å, its shortest new contact is Cu–F at 2.10 Å and its highest filled level lies about 1.2 eV above the valence band); F4 from the undistorted crystal, 0.23 eV higher (its largest move is F's 0.46 Å and its highest filled level lies about 1.1 eV above the valence band); F2 from its first guess, 0.25 eV higher; F2 from the undistorted crystal, 0.25 eV higher; F5 from its first guess, 0.27 eV higher; F6, 0.28 eV higher; F5 from the undistorted crystal, 0.29 eV higher; F4 from its first guess, 0.30 eV higher.", "The remaining notes are on the crystal's structure and ground state.", "Without a U, the gap in r²SCAN of a compound with moments on an open d shell can be several times too narrow."]}, "run_times": {"this_property": ["The learned potential PET-OMat, relaxations of a supercell with a vacancy (125 atoms, 7 defect positions): 2.1 min on 16 vCPUs (AMD EPYC).", "r²SCAN relaxation in a fixed cell, 11 runs (4 k-points, spin-polarised): from 2.0 min (125 atoms, 5 steps) to 2.8 min (125 atoms, 6 steps) on 16 vCPUs (AMD EPYC), summing to 27 min.", "r²SCAN single point, 35 runs (spin-polarised): from 21 s (42 atoms, 12 k-points) to 4.4 min (125 atoms, 12 k-points) on 16 vCPUs (AMD EPYC), summing to 61 min.", "r²SCAN relaxation in a fixed cell, 6 runs (125 atoms, 4 k-points, spin-polarised): from 50 min (8 steps) to 80 min (13 steps) on 16 vCPUs (AMD EPYC), summing to 6.2 h.", "r²SCAN relaxation in a fixed cell (125 atoms, 4 k-points, spin-polarised, 9 steps): 1.9 h on 32 vCPUs (AMD EPYC).", "r²SCAN single point, with its SCF unconverged (125 atoms, 4 k-points, spin-polarised): 22 min on 16 vCPUs (AMD EPYC).", "r²SCAN single point (125 atoms, 4 k-points, spin-polarised): 33 min on 32 vCPUs (AMD EPYC).", "r²SCAN single point (125 atoms, 4 k-points, spin-polarised): 7.9 min on 16 vCPUs (AMD EPYC).", "r²SCAN relaxation in a fixed cell, with its SCF unconverged (125 atoms, 4 k-points, spin-polarised): 25 min on 16 vCPUs (AMD EPYC).", "Together these used 217 vCPU-hours.", "Its runs, timed or not, include those on the perfect crystal, but not any shared ones behind its element's energy."]}}